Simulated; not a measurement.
{"formula": "Zn3P2S8", "space_group": "P-4n2", "property": "point defect", "of": {"defect": "Al on Zn's site", "site": ["Zn", "4h", 0, 0.5, 0.0154]}, "method": {"name": "r²SCAN supercell at one k-point, searched from several starting structures in PBEsol, corrected for its size, and set against HSE06's band edges", "program": "VASP 6.6.1, with our DFT code for the band edges and the permittivity, and pydefect 0.10.1 for the correction"}, "notes": ["The remaining notes are on the crystal's structure and ground state.", "The gap in r²SCAN is typically 20 to 30% too narrow, by our tests."], "caution": "Some of these results are doubtful; see the notes after them.", "values": {"host_band_gap_eV": 3.46, "stable_charges": [1, -1, -2], "transition_levels": [{"charges": "+1/-1", "above_valence_band_eV": 2.36, "below_conduction_band_eV": 1.1}, {"charges": "-1/-2", "above_valence_band_eV": 3.02, "below_conduction_band_eV": 0.44}], "formation_energy_with_fermi_level_at_valence_band_top_eV": {"+1": -0.6, "0": 1.86, "-1": 4.11, "-2": 7.13, "-3": 10.69}, "formation_energy_with_fermi_level_in_mid_gap_eV": 1.13, "growth_for_these_energies": {"favours_the_defect": "most", "chemical_potentials_from_elements_at_0_K_eV": {"Al": -3.14, "Zn": -1.82}, "in_equilibrium_with": ["solid ZnS from the Materials Project", "solid Zn₄(P₂S₆)₃ from the Materials Project", "solid AlPS₄ from the Materials Project"]}, "unpaired_electrons": {"+1": 0, "-1": 0, "-2": 1}, "capture_of_a_carrier": {"charge_before": -1, "captures": "hole", "zero_phonon_line_eV": 2.24, "relaxation_energy_eV": 1.18, "mean_phonon_energy_meV": 22, "huang_rhys_factor": null, "classical_barrier_to_nonradiative_capture_eV": 0.24, "emission_peak_if_radiative_eV": 1.06, "emission_width_at_300_K_eV": 0.6}}, "structure": {"cell": {"a": 7.833, "c": 9.096}, "sites": [["Zn", "2a", 0, 0, 0], ["Zn", "4h", 0, 0.5, 0.0154], ["P", "4f", 0.2423, 0.2577, 0.25], ["S", "8i", 0.0235, 0.7485, 0.8622], ["S", "8i", 0.0312, 0.237, 0.3749]], "relaxed_in": "r²SCAN", "starting_structure": "a measured one from the Crystallography Open Database"}, "ground_state": {"method": "r²SCAN", "program": "our DFT code", "energy_above_hull_meV_per_atom": 0, "magnetic_order": "none"}, "notes_on_the_results": {"notes": ["Charges from +1 to −3 were calculated, in a supercell of 52 atoms whose images lie 11.1 Å apart. There, at one mean-value k-point, away from Γ, VASP relaxed 21 defect structures with PBEsol, and then, with r²SCAN, the best at each charge that the defect held. A relaxation stops, often at its first step in the second functional, once it is predicted to gain under 4 meV more in the first or 8 meV in the second, and that gain is counted. One that runs out of steps may have up to 50 meV left. The size correction (after Kumagai and Oba) uses a static permittivity of 8.0 to 9.2 by axis. Of two sites it is on the one that is lowest at a charge of +1, by 0.15 eV in PBEsol. Its other charges were started only there, and on another site its levels may differ.", "Aligned by the mean electrostatic potential, HSE06's valence-band top lies 0.44 eV below r²SCAN's, and its conduction-band bottom 0.30 eV above r²SCAN's, whose gap is 2.72 eV with the supercell's settings. Unless it is said below, a deep level stays put while those edges move, so its depth changes by that edge's shift.", "The level (+1/−1) takes more than one electron at once (negative U), and there the charge 0 lies 0.11 eV higher.", "At a charge of +1, it has 4 S at 2.25 to 2.33 Å, where Zn had 4 S at 2.30 to 2.40 Å. At a charge of −1, it has 4 S at 2.14 to 2.41 Å, where Zn had 4 S at 2.30 to 2.40 Å, and lies 0.3 Å off the site, and one Zn atom has moved 1.3 Å towards the defect's site. At a charge of −2, with one unpaired electron and 67% of the atoms' spin on one P and one S, it has 4 S at 2.15 to 2.41 Å, where Zn had 4 S at 2.30 to 2.40 Å, and lies 0.3 Å off the site, and one Zn atom has moved 1.3 Å towards the defect's site.", "At a charge of −3 it or the atoms near it can rearrange, but the best such structure that was found misses being stable by 0.11 eV where it comes nearest: it has 4 S at 2.14 to 2.41 Å, where Zn had 4 S at 2.30 to 2.40 Å (of which 1 S is now 4.09 Å away), and lies 1.8 Å off the site, and 4 S atoms have moved 0.7 to 0.8 Å off their sites.", "At a charge of −1 the defect can capture a hole from the valence-band top, which frees 2.24 eV. The atoms then move, by 14.8 amu^½ Å in mass-weighted distance, and give 1.18 eV to phonons, so the emission peaks at 1.06 eV. Of that relaxation, 0.13 eV is the correction for the cell's size, mostly for the ions' polarisation beyond it. The motion and its forces are only those within the cell. By the forces that set off that motion, the phonons' mean energy is 22 meV, and so the Huang–Rhys factor is 54. That makes the band 0.38 eV wide at half its height in the cold, and 0.60 eV at 300 K. The two states' parabolas cross 0.24 eV up, which is the classical barrier to capture without light. Any error in HSE06's gap passes into these energies. This capture is at the level (0/−1), 2.24 eV above the valence-band top and 1.21 eV below the conduction-band bottom. That isn't among the levels above, since the state at a charge of 0 misses being stable by 0.11 eV where it comes nearest. In that state, with one unpaired electron and 66% of the atoms' spin on one P and one S, it has 4 S at 2.19 to 2.35 Å, where Zn had 4 S at 2.30 to 2.40 Å. Stiff modes rule the phonons' mean energy, and far softer ones the atoms' motion, so that Huang–Rhys factor can't be trusted. The hole is taken from its band's edge, though by this method it first traps itself in this crystal, by 0.15 eV, which would lower the zero-phonon line by as much. In our tests in GaN, this method's emission peaks were 0.15 to 0.9 eV too low.", "At a charge of −3 at least one starting structure didn't settle, or rearranged the whole cell, and is left out.", "With the Fermi level less than 0.60 eV above the valence-band top its energy is below zero, so it would form until it had pushed the Fermi level back.", "By this method, the last electron at a charge of −2 is bound hardly more deeply, if at all, than one that traps itself in the perfect crystal, which gains 0.42 eV with its self-interaction avoided. So it may belong or pass to the host, and that charge may not be stable. This Al has its usual valence at a charge of +1, so at −2 the last electrons may be trapped on the host's atoms beside it. Only the nearest neighbours are listed, so longer bonds may be left out. HSE06 often makes so wide a gap too narrow, by a few tenths of an eV or, in the widest, by over 2 eV, so levels may lie further from one edge or both than is given, and one just inside the true gap may be missed. The edges' error also passes into the formation energies of charged states, and of those with a shallow or localised carrier."], "on_the_method": {"known_error": "Twenty donors' levels were 0.15 eV from measured ones on average, but the seven deeper than 0.1 eV were 0.4 off and the worst 1.4; formation energies were 0.5 eV off for Schottky and Frenkel pairs, nearly all in halides, and a like calculation of neutral oxygen vacancies was 0.8 eV off."}}, "run_times": {"this_property": ["Our DFT code, r²SCAN single point (26 atoms, 3×3×3 k-mesh): 17 s on 4 vCPUs (AMD EPYC).", "Our DFT code, HSE06 single point with band energies (26 atoms, 3×3×3 k-mesh, bands at 1 k-point): 2.6 min on 16 vCPUs (AMD EPYC).", "Our DFT code, r²SCAN single point with band energies (26 atoms, 32 k-points, bands at 4 k-points): 17 s on 4 vCPUs (AMD EPYC).", "Our DFT code, r²SCAN DFPT Γ-point phonons, permittivity and Born charges with their ground state (26 atoms, 36 k-points, further k-points of its own for the field's response): 1.7 min on 16 vCPUs (AMD EPYC).", "pydefect, finite-size charge corrections, 23 runs: 2 to 3 s each on 4 vCPUs, summing to 58 s.", "Its runs, timed or not, include those on the perfect crystal, and any on an element, but not those behind its hull of competing phases."]}}